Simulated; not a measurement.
{"conductor": "PtSi (MnP type)", "space_group": "Pnma (62)", "shape": "a free-standing wire along [010]", "atoms_in_the_bare_cut's_repeat": "Pt7Si7", "nominal_diameter_nm_at_r²SCAN's_lattice": 0.86, "series": ["The wires of PtSi (MnP type) along [010]", "Conductors' bare wires of about 0.8 nm in diameter"], "about": "The ballistic conductance counts the channels that are open along the current, with the atoms at rest. It's the most that this perfect periodic structure could pass, with ideal contacts, and isn't a resistivity: a real line conducts far less once it's longer than a mean free path, and roughness can scatter its surface's states most.", "method": "Plane-wave PAW DFT in VASP, in r²SCAN, PBEsol, RPBE and PBEsol+SOC, at 450 eV, with the datasets Si and Pt, about 11 Å of vacuum and no dipole correction. The structure is r²SCAN's, and in PBEsol and RPBE it's scaled evenly to that method's own bulk volume, without being relaxed again. PBEsol+SOC adds spin–orbit coupling to PBEsol's converged potential, without further self-consistency. The self-consistent run, which gives the work function, has a Gaussian smearing of 0.06 eV, and k-points that span 60 Å or more. In its fixed potential we took the bands and their slopes at 63 k-points in r²SCAN, on a mesh that is 6 times as fine near the Fermi level. Our own script then continued each level linearly across its cell of that mesh, found the chemical potential at 300 K, and averaged the number of open channels over the electrons' energies. The bulk's values are calculated likewise, along the same direction. The nominal diameter and cross-section are those of a cylinder that holds the conductor's atoms at the bulk's mean volume for an atom. The excess energy is at 0 K, over as much of the bulk crystal as its atoms make. 1 fΩ m² is 10⁻¹⁵ Ω m², and one quantum is 77.5 µS.", "structure_found_by": "Of the round cuts of about this diameter through the crystal, we took the one that breaks the fewest bonds for its girth and keeps near the formula, by a count of bonds and not by DFT. It keeps r²SCAN's bulk lattice along its axis, in the shortest repeat. PBEsol relaxed all its atoms, both as cut and from a shaken start with no symmetry. The shaken one ended 0.038 eV lower, and r²SCAN then relaxed that. Longer repeats and other packings weren't searched, so it needn't be the lowest form, and a real wire might reconstruct or break up. r²SCAN's relaxation has 0.1 eV of smearing, and k-points that span 80 Å or more. With those it also tried a start with parallel moments and one with mixed signs. No moment of 0.1 μB stayed that lowers the cell by 3 meV, so the final runs start with no spin. r²SCAN was also searched again with its final run's settings, from parallel and mixed moments, and the lowest settled state is taken if it's over 3 meV lower, in that method alone and with no further relaxation.", "tests": "Our sums gave free electrons' exact conductance within 1% in one, two and three dimensions, but they can miscount at a node or a small gap, usually upwards, unless the mesh there is very fine. Several metals' bulk conductances are within about 1% of those that a second code, our DFT code, gave by another method, and CoSi's and CuAl2's within 3%. A finer mesh moved most tested bulks' by at most about 1%. In six wires, of Cu, Ru, Mo, NiAl, CoSi and NbAs, a cutoff of 600 eV, 5 Å more vacuum or denser k-points in the self-consistent run moved r²SCAN's conductance by at most 1.3%, its excess energy by 0.2% and its work function by 0.09 eV (2%). Two other settings matter more. ", "lab_check": "The conductance hasn't been checked against measurements. The work functions missed our check, on 24 clean faces of ten elements, in films of 1.5 nm or more, against Derry, Kern and Worth's recommended values (as arXiv:1902.07811 quotes them). On average r²SCAN's were 0.28 eV (5.9%) off, PBEsol's 0.20 eV (4.2%) and RPBE's 0.41 eV (8.7%), mostly too low, where our mark was 5%. Their changes between faces were 38 to 43% off, against a mark of 35%, though about 89% had the right sign.", "doubts": ["Some of these results are doubtful; see the notes after them."], "results": {"r²SCAN": {"ballistic_conductance_along": {"[010]": {"in_quanta_of_2e2_over_h": 3.14, "per_area_of_the_cross_section_per_fOhm_m2": 0.415, "the_bulk's_per_fOhm_m2": 0.429, "over_the_bulk's": 0.967, "quanta_with_the_chemical_potential_shifted_by_eV": {"-0.2": 4.71, "-0.1": 3.41, "+0.1": 3.06, "+0.2": 3.69}, "conductivity_over_the_bulk's_if_all_states_had_one_lifetime": 0.546}}, "density_of_states_at_the_chemical_potential_per_eV_and_atom_of_the_conductor": 0.391, "the_bulk's_density_of_states": 0.222, "work_function_eV": 4.8, "excess_energy_eV_per_atom": 0.732, "excess_energy_per_nominal_surface_J_m2": 1.67}, "PBEsol": {"lengths_scaled_by": 0.9954, "ballistic_conductance_along": {"[010]": {"in_quanta_of_2e2_over_h": 3.29, "per_area_of_the_cross_section_per_fOhm_m2": 0.44, "the_bulk's_per_fOhm_m2": 0.434, "over_the_bulk's": 1.01, "quanta_with_the_chemical_potential_shifted_by_eV": {"-0.2": 4.79, "-0.1": 3.65, "+0.1": 3.1, "+0.2": 3.77}, "conductivity_over_the_bulk's_if_all_states_had_one_lifetime": 0.607}}, "density_of_states_at_the_chemical_potential_per_eV_and_atom_of_the_conductor": 0.399, "the_bulk's_density_of_states": 0.233, "work_function_eV": 4.79, "excess_energy_eV_per_atom": 0.804, "excess_energy_per_nominal_surface_J_m2": 1.86}, "RPBE": {"lengths_scaled_by": 1.0107, "ballistic_conductance_along": {"[010]": {"in_quanta_of_2e2_over_h": 3.13, "per_area_of_the_cross_section_per_fOhm_m2": 0.405, "the_bulk's_per_fOhm_m2": 0.425, "over_the_bulk's": 0.953, "quanta_with_the_chemical_potential_shifted_by_eV": {"-0.2": 4.96, "-0.1": 4.33, "+0.1": 3.04, "+0.2": 3.65}, "conductivity_over_the_bulk's_if_all_states_had_one_lifetime": 0.549}}, "density_of_states_at_the_chemical_potential_per_eV_and_atom_of_the_conductor": 0.388, "the_bulk's_density_of_states": 0.243, "work_function_eV": 4.65, "excess_energy_eV_per_atom": 0.579, "excess_energy_per_nominal_surface_J_m2": 1.3}, "PBEsol+SOC": {"lengths_scaled_by": 0.9954, "ballistic_conductance_along": {"[010]": {"in_quanta_of_2e2_over_h": 3.12, "per_area_of_the_cross_section_per_fOhm_m2": 0.417, "the_bulk's_per_fOhm_m2": 0.407, "over_the_bulk's": 1.02, "quanta_with_the_chemical_potential_shifted_by_eV": {"-0.2": 4.46, "-0.1": 3.34, "+0.1": 3.26, "+0.2": 3.93}, "conductivity_over_the_bulk's_if_all_states_had_one_lifetime": 0.638}}, "density_of_states_at_the_chemical_potential_per_eV_and_atom_of_the_conductor": 0.346, "the_bulk's_density_of_states": 0.242}}, "agreement_on_the_conductance_per_area": {"[010]": {"range_across_methods_as_percent_of_their_mean": 8, "it_is": "within 3% of the bulk's in at least one method"}}, "inside_the_wire": {"about": "In r²SCAN. The shares of the conductance along [010] weigh each state by its projections on the atoms' spheres, which favour d orbitals.", "a_bond_joins_atoms_of_the_ideal_cut_within_A": 2.9, "percent_of_the_bulk's_bonds_lost": 30, "mean_change_in_a_bond's_length_percent": 1.3, "widest_distance_across_between_nuclei_A": 7.5, "percent_of_atoms_that_lost_a_bond": 79, "percent_of_the_conductance_on_those": 87}, "structure_in_r²SCAN": {"repeat_A": [[3.6133, 0.0, 0.0]], "currents'_directions": {"[010]": [1.0, 0.0, 0.0]}, "atoms_A": [["Pt", 2.791, 4.046, 7.513], ["Si", 0.979, 4.888, 8.805], ["Pt", 2.96, 6.827, 8.355], ["Si", 2.768, 4.903, 5.124], ["Si", 2.36, 2.652, 9.72], ["Pt", 0.92, 3.437, 5.424], ["Si", 0.471, 1.761, 6.977], ["Si", 1.148, 7.29, 6.937], ["Pt", 1.198, 6.479, 10.614], ["Pt", 0.516, 3.636, 10.813], ["Pt", 2.282, 0.996, 8.144], ["Pt", 0.98, 6.305, 4.889], ["Si", 2.965, 5.526, 11.853], ["Si", 2.948, 8.099, 10.397]]}, "notes_on_the_results": {"doubts": ["An atom moved by 1.0 Å from the ideal cut, so this has partly rebuilt itself, and may no longer have the named faces or the crystal's packing."]}, "run_times": ["r²SCAN relaxation of a bulk crystal, in VASP, 2 runs (8 atoms): 146 to 396 s each on 16 vCPUs (AMD EPYC).", "r²SCAN bands of a bulk crystal, in VASP (8 atoms): 696 s on 32 vCPUs (AMD EPYC).", "PBEsol relaxation of a bulk crystal, in VASP, 2 runs (8 atoms): 35 to 185 s each on 16 vCPUs (Intel Xeon).", "PBEsol bands of a bulk crystal, in VASP (8 atoms): 383 s on 32 vCPUs (Intel Xeon).", "RPBE relaxation of a bulk crystal, in VASP, 2 runs (8 atoms): 37 to 181 s each on 16 vCPUs (AMD EPYC, Intel Xeon).", "RPBE bands of a bulk crystal, in VASP (8 atoms): 431 s on 32 vCPUs (AMD EPYC).", "PBEsol bands with spin–orbit coupling of a bulk crystal, in VASP (8 atoms): 1,578 s on 32 vCPUs (AMD EPYC).", "PBEsol relaxation of a wire, in VASP, which ended unfinished, 2 runs (14 atoms): 398 to 546 s each on 32 vCPUs (AMD EPYC).", "PBEsol relaxation of a wire, in VASP, 2 runs (14 atoms): 49 to 248 s each on 32 vCPUs (AMD EPYC, Intel Xeon).", "r²SCAN relaxation of a wire, in VASP (14 atoms): 541 s on 32 vCPUs (Intel Xeon).", "r²SCAN single point of a wire, in VASP, 4 runs (14 atoms): 309 to 455 s each on 32 vCPUs (AMD EPYC, Intel Xeon).", "r²SCAN bands of a wire, in VASP (14 atoms): 386 s on 32 vCPUs (AMD EPYC).", "r²SCAN single point of a bulk crystal, in VASP (8 atoms): 244 s on 16 vCPUs (Intel Xeon).", "PBEsol bands of a wire, in VASP (14 atoms): 341 s on 32 vCPUs (Intel Xeon).", "PBEsol single point of a bulk crystal, in VASP (8 atoms): 81 s on 16 vCPUs (AMD EPYC).", "RPBE bands of a wire, in VASP (14 atoms): 318 s on 32 vCPUs (AMD EPYC).", "RPBE single point of a bulk crystal, in VASP (8 atoms): 89 s on 16 vCPUs (AMD EPYC).", "PBEsol bands with spin–orbit coupling of a wire, in VASP (14 atoms): 677 s on 32 vCPUs (AMD EPYC)."]}